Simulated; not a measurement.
{"material": "amorphous SiO₂/largely crystalline HfO₂ with an oxide layer of 75% Y and 25% La", "family": "dipole layers between amorphous silica and largely crystalline hafnia", "design": {"dopant": "Y", "codopant": "La", "share": 25}, "added_cations_1e14_per_cm2": {"La": 1.81, "Y": 5.44}, "method": "Learned potentials made this structure. NEP89 quenched the two films, and PET-MAD relaxed them, and then, with every mass set to 25 u, melted the middle of the stack at 5000 K, held it at 3200 K for 4.5 ps, cooled it to 1400 K in 9 ps and then to 100 K, and relaxed it. r²SCAN at 500 eV (PAW, Γ point, dipole correction) then relaxed it for up to 12 steps, towards 0.12 eV/Å. Atoms tagged 0 stayed where the potentials put them, and those tagged 2 moved as one body. The undoped stacks' and crystalline oxides' values were calculated beforehand in the DFT code, with the same PAW files. A threshold shift is the vacuum step of a blank, which is the same stack with a layer of HfO₂, less this stack's.", "check_against_measurements": "This method missed its check: for six elements, differences between mean shifts were 0.32 V off, where 0.25 was allowed and predicting no change gives 0.44. That supports a large change's direction, and not its size. The other quantities are unchecked. Measured with Y alone, in other stacks: −0.14 V for 0.1 nm of its oxide, and −0.22 V for 0.7 nm (Zheng et al., IEEE Transactions on Electron Devices, 2022).", "limits": "There is no silicon channel, gate metal or fixed charge, and the layer was put at the interface by hand. The potentials have no explicit long-range electrostatics. PET-MAD's energies favour large dipoles more than r²SCAN's do, so it probably exaggerates differences between layers. The slab's free faces can set its gap. The melt's height is fixed by an assumed volume for each oxide, which the added thickness mostly repeats.", "note": "This is one small glass. Its step scatters from glass to glass by 0.6 to 1.2 V, depending on the layer, so only the mean of many is a prediction. A state's shares are as the DFT code divides it among the atoms, and another division would give other shares.", "zero_of_the_shifts": "The blank only adds HfO₂ to HfO₂, which should shift nothing, yet its vacuum step lies 0.26 ± 0.05 V from that of the stack with no layer, for an unknown cause. So the zero of these shifts is unsure by about that much, and those from the blank were mostly more negative than the measured ones.", "threshold_shift_of_all_cells_V": {"mean": -0.357, "standard_error": 0.072, "cells": 128, "mean_from_the_stack_with_no_layer": -0.092}, "r2SCAN": {"vacuum_step_hafnia_less_silica_eV": -1.26, "slab_gap_eV": 4.168, "highest_filled_state_shares": {"O": 0.95, "Si": 0.01, "Hf": 0.03, "Y": 0.01, "La": 0.0}, "lowest_empty_state_shares": {"O": 0.39, "Si": 0.0, "Hf": 0.6, "Y": 0.0, "La": 0.0}, "threshold_shift_V": -0.03, "largest_force_left_eV_per_angstrom": 0.406, "dopants": {"La": {"effective_coordination_number": 5.09, "oxygen_bond_angstrom": 2.415, "share_of_its_oxygens_on_Si": 0.55, "share_of_its_oxygens_on_Hf": 0.55}, "Y": {"effective_coordination_number": 4.77, "oxygen_bond_angstrom": 2.223, "share_of_its_oxygens_on_Si": 0.59, "share_of_its_oxygens_on_Hf": 0.36}}, "Si_O_Si_bridges": 39, "oxygens_on_one_Si": 18, "O_O_bonds": 0}, "structure_from_the_learned_potentials": {"cell_angstrom": [10.5, 10.5, 29.0], "elements": "O O O Si O Si Si Si Si O O O Si O O Si O O Si O Si O O Si O Si O Si O Si O O O O O Si O O Si O Si O O O O O O Si O O O O O O O Si O Si Si Si Si O Si O O O O O Si O O O O Hf O Hf Hf O O O O O O O O O Hf Hf O O O Hf O Hf O O O O Hf O Hf O O O Hf O Hf Hf O O O O Hf Hf Hf O Hf Hf O Hf O O O Hf Hf Hf O O O Hf O Hf O O O O O O O O Hf O O O Y O O O O O La O La O O Y O Y O Y O O Y Y", "tags": "10100111100101111100001100001000111111010101001000010001111010110101010022122122122221112121112222212211211121221221111211112212122111212111122211111111111111111111", "positions_angstrom": [[2.711, 5.146, 10.288], [8.64, 5.703, 7.488], [2.146, 9.788, 9.043], [5.654, 4.928, 6.678], [6.681, 10.021, 8.788], [5.97, 0.979, 9.11], [7.937, 7.004, 16.61], [1.744, 9.711, 12.856], [1.549, 4.771, 9.215], [6.353, 4.644, 8.125], [8.553, 8.902, 7.37], [9.113, 3.922, 12.921], [1.719, 0.686, 8.469], [9.649, 1.752, 11.099], [9.406, 6.35, 11.567], [9.478, 0.114, 11.334], [4.567, 0.576, 9.882], [0.357, 10.174, 12.095], [2.967, 1.622, 5.9], [2.766, 3.223, 5.589], [8.082, 9.222, 8.867], [2.188, 3.916, 7.958], [8.039, 7.703, 9.539], [0.607, 2.529, 10.809], [8.873, 7.211, 5.341], [7.969, 4.474, 8.335], [9.904, 9.843, 5.329], [2.728, 4.519, 6.542], [8.294, 6.219, 13.964], [0.227, 0.651, 5.87], [0.451, 7.987, 6.71], [4.494, 1.259, 5.406], [0.378, 5.633, 13.658], [9.157, 9.979, 9.871], [8.099, 4.923, 9.894], [2.652, 8.312, 9.366], [1.406, 1.596, 9.753], [6.278, 2.498, 17.394], [8.563, 2.838, 5.947], [1.333, 2.805, 12.198], [8.208, 5.837, 5.917], [6.824, 1.971, 10.012], [2.876, 1.287, 7.494], [6.728, 6.608, 11.468], [8.455, 3.114, 7.561], [5.592, 3.574, 5.813], [1.959, 0.192, 14.21], [9.53, 8.482, 6.156], [0.432, 0.506, 7.485], [6.58, 5.996, 5.87], [1.726, 0.815, 5.208], [1.705, 7.71, 10.486], [4.114, 5.325, 6.804], [0.811, 6.047, 8.497], [7.326, 1.817, 5.532], [6.665, 10.444, 12.98], [5.71, 9.79, 11.823], [4.366, 9.848, 10.941], [2.946, 0.926, 15.288], [1.43, 6.865, 7.245], [8.075, 6.485, 10.604], [1.761, 5.754, 6.094], [9.343, 5.517, 13.0], [0.38, 3.923, 9.976], [8.563, 4.352, 5.261], [1.556, 8.242, 13.483], [5.712, 1.647, 7.645], [4.161, 8.459, 10.052], [5.797, 2.002, 6.074], [8.228, 10.399, 12.355], [2.737, 7.598, 7.875], [9.898, 2.016, 5.566], [8.13, 3.013, 21.979], [9.604, 10.012, 23.363], [1.253, 6.642, 17.942], [9.606, 3.012, 23.364], [1.767, 8.262, 22.26], [6.759, 8.381, 20.239], [0.4, 4.76, 23.731], [2.88, 6.512, 21.976], [6.88, 0.942, 20.125], [5.601, 6.514, 21.782], [8.459, 1.263, 23.792], [3.208, 4.762, 23.79], [8.128, 6.515, 21.98], [6.437, 1.495, 13.317], [0.119, 6.634, 19.72], [5.791, 9.28, 16.141], [0.399, 8.263, 23.734], [8.464, 2.914, 18.805], [5.6, 10.012, 21.782], [4.894, 10.205, 19.847], [9.605, 2.19, 15.659], [2.884, 8.158, 18.248], [0.353, 3.011, 21.776], [5.648, 1.262, 23.739], [2.882, 3.012, 21.975], [8.459, 8.264, 23.792], [4.354, 3.011, 23.366], [4.45, 1.751, 19.462], [7.017, 1.263, 22.267], [3.207, 1.263, 23.789], [9.45, 5.078, 19.774], [6.141, 4.156, 15.27], [7.019, 4.763, 22.266], [1.595, 4.864, 16.082], [6.394, 2.758, 19.384], [0.524, 9.852, 19.543], [0.351, 10.011, 21.777], [9.447, 0.212, 18.636], [0.351, 6.513, 21.777], [8.46, 4.765, 23.791], [7.831, 9.427, 18.787], [7.015, 8.264, 22.269], [1.769, 4.76, 22.26], [6.395, 4.766, 19.945], [2.644, 1.667, 18.472], [4.914, 2.804, 15.913], [3.949, 6.11, 18.437], [4.351, 10.012, 23.367], [1.586, 8.156, 20.162], [4.286, 8.206, 19.774], [4.507, 0.598, 15.732], [5.693, 6.689, 19.538], [1.768, 1.262, 22.26], [9.604, 6.513, 23.363], [7.714, 9.876, 16.79], [5.648, 4.761, 23.736], [9.508, 8.333, 19.593], [4.352, 6.511, 23.366], [5.603, 3.011, 21.782], [2.354, 4.846, 17.963], [2.023, 1.028, 16.624], [1.283, 1.309, 20.038], [3.206, 8.262, 23.788], [1.541, 4.869, 20.022], [0.399, 1.263, 23.731], [1.112, 3.134, 18.233], [3.195, 2.466, 14.766], [3.661, 3.308, 17.429], [10.27, 3.31, 19.71], [2.879, 10.012, 21.976], [8.128, 10.013, 21.979], [5.647, 8.262, 23.741], [1.975, 6.501, 12.164], [8.757, 5.559, 16.6], [6.428, 9.531, 14.275], [5.82, 9.851, 18.196], [7.284, 7.292, 18.129], [4.084, 6.257, 12.631], [0.821, 3.212, 14.342], [3.007, 10.196, 18.95], [9.95, 10.403, 16.296], [5.923, 4.242, 12.23], [3.988, 8.455, 16.655], [4.908, 5.454, 10.847], [1.054, 9.222, 17.702], [6.133, 5.927, 13.744], [9.249, 7.964, 16.311], [8.144, 3.456, 16.586], [6.577, 7.296, 15.735], [3.058, 9.992, 11.925], [7.435, 2.799, 11.901], [0.317, 6.582, 15.728]]}, "structure_after_r2SCAN": {"cell_angstrom": [10.5, 10.5, 29.0], "elements": "O O O Si O Si Si Si Si O O O Si O O Si O O Si O Si O O Si O Si O Si O Si O O O O O Si O O Si O Si O O O O O O Si O O O O O O O Si O Si Si Si Si O Si O O O O O Si O O O O Hf O Hf Hf O O O O O O O O O Hf Hf O O O Hf O Hf O O O O Hf O Hf O O O Hf O Hf Hf O O O O Hf Hf Hf O Hf Hf O Hf O O O Hf Hf Hf O O O Hf O Hf O O O O O O O O Hf O O O Y O O O O O La O La O O Y O Y O Y O O Y Y", "tags": "10100111100101111100001100001000111111010101001000010001111010110101010022122122122221112121112222212211211121221221111211112212122111212111122211111111111111111111", "positions_angstrom": [[2.711, 5.098, 10.198], [8.64, 5.703, 7.488], [2.093, 9.775, 9.054], [5.654, 4.928, 6.678], [6.681, 10.021, 8.788], [6.0, 0.989, 9.093], [8.094, 6.693, 16.041], [1.756, 9.545, 12.614], [1.519, 4.753, 9.169], [6.353, 4.644, 8.125], [8.553, 8.902, 7.37], [9.114, 3.933, 12.908], [1.719, 0.686, 8.469], [9.759, 1.754, 11.112], [9.398, 6.346, 11.528], [9.508, 0.13, 11.245], [4.543, 0.651, 9.786], [0.322, 9.969, 11.934], [2.967, 1.622, 5.9], [2.766, 3.223, 5.589], [8.082, 9.222, 8.867], [2.188, 3.916, 7.958], [8.054, 7.724, 9.557], [0.665, 2.58, 10.777], [8.873, 7.211, 5.341], [7.969, 4.474, 8.335], [9.904, 9.843, 5.329], [2.728, 4.519, 6.542], [8.201, 6.213, 13.825], [0.227, 0.651, 5.87], [0.451, 7.987, 6.71], [4.494, 1.259, 5.406], [0.388, 5.672, 13.594], [9.163, 10.031, 9.793], [8.123, 4.908, 9.879], [2.676, 8.32, 9.346], [1.456, 1.615, 9.749], [6.396, 2.18, 16.862], [8.563, 2.838, 5.947], [1.431, 3.004, 12.096], [8.208, 5.837, 5.917], [6.892, 1.933, 10.008], [2.876, 1.287, 7.494], [6.671, 6.531, 11.358], [8.455, 3.114, 7.561], [5.592, 3.574, 5.813], [1.847, 0.029, 13.945], [9.53, 8.482, 6.156], [0.432, 0.506, 7.485], [6.58, 5.996, 5.87], [1.726, 0.815, 5.208], [1.796, 7.701, 10.514], [4.114, 5.325, 6.804], [0.811, 6.047, 8.497], [7.326, 1.817, 5.532], [6.675, 10.398, 12.862], [5.745, 9.91, 11.635], [4.381, 9.889, 10.794], [2.965, 0.719, 14.915], [1.43, 6.865, 7.245], [8.069, 6.467, 10.579], [1.761, 5.754, 6.094], [9.357, 5.532, 12.985], [0.331, 3.922, 9.899], [8.563, 4.352, 5.261], [1.672, 8.099, 13.339], [5.712, 1.647, 7.645], [4.212, 8.509, 9.918], [5.797, 2.002, 6.074], [8.23, 10.554, 12.264], [2.737, 7.598, 7.875], [9.898, 2.016, 5.566], [8.296, 2.825, 21.417], [9.77, 9.824, 22.801], [1.522, 6.424, 17.534], [9.771, 2.824, 22.801], [1.932, 8.074, 21.698], [6.956, 8.199, 19.699], [0.566, 4.572, 23.169], [3.045, 6.324, 21.414], [7.03, 0.733, 19.567], [5.766, 6.326, 21.22], [8.624, 1.076, 23.23], [3.373, 4.574, 23.228], [8.294, 6.328, 21.418], [6.386, 1.404, 13.435], [0.274, 6.416, 19.188], [5.818, 8.974, 15.759], [0.565, 8.075, 23.172], [8.617, 2.68, 18.279], [5.765, 9.825, 21.22], [5.036, 10.039, 19.327], [9.774, 1.943, 15.188], [3.092, 7.904, 17.848], [0.519, 2.824, 21.213], [5.814, 1.074, 23.177], [3.048, 2.825, 21.413], [8.625, 8.077, 23.23], [4.519, 2.823, 22.804], [4.598, 1.55, 18.971], [7.183, 1.076, 21.705], [3.372, 1.075, 23.227], [9.638, 4.853, 19.28], [6.256, 3.924, 14.808], [7.184, 4.576, 21.704], [2.086, 4.987, 15.554], [6.575, 2.548, 18.832], [0.741, 9.654, 18.913], [0.516, 9.823, 21.214], [9.656, -0.009, 18.034], [0.517, 6.325, 21.215], [8.626, 4.577, 23.229], [8.029, 9.191, 18.235], [7.181, 8.076, 21.707], [1.935, 4.573, 21.698], [6.604, 4.57, 19.406], [2.807, 1.529, 17.984], [5.137, 2.437, 15.288], [4.214, 5.908, 17.973], [4.516, 9.824, 22.804], [1.76, 7.966, 19.616], [4.498, 8.022, 19.293], [4.482, 0.245, 15.302], [5.95, 6.485, 19.002], [1.933, 1.075, 21.698], [9.77, 6.325, 22.801], [7.869, 9.589, 16.262], [5.814, 4.574, 23.174], [9.728, 8.153, 19.045], [4.517, 6.323, 22.804], [5.769, 2.824, 21.22], [2.658, 4.653, 17.445], [2.05, 0.886, 16.235], [1.388, 1.174, 19.461], [3.372, 8.074, 23.226], [1.747, 4.641, 19.509], [0.565, 1.076, 23.169], [1.261, 3.047, 17.602], [3.285, 2.212, 14.333], [3.844, 3.054, 16.887], [10.452, 3.096, 19.133], [3.044, 9.825, 21.414], [8.294, 9.826, 21.417], [5.813, 8.074, 23.179], [1.995, 6.258, 12.026], [8.641, 5.188, 16.258], [6.512, 9.265, 13.932], [5.948, 9.617, 17.679], [7.528, 7.125, 17.621], [4.076, 6.09, 12.442], [0.998, 3.247, 14.312], [3.101, 10.002, 18.428], [10.025, 10.206, 15.697], [5.933, 4.08, 11.997], [3.969, 8.112, 16.1], [4.939, 5.293, 10.653], [1.226, 8.889, 17.048], [6.067, 5.8, 13.556], [9.48, 7.571, 15.782], [8.215, 3.187, 16.039], [6.562, 7.066, 15.43], [3.083, 9.972, 11.781], [7.515, 2.734, 11.912], [1.024, 6.97, 15.37]]}, "run_times": ["melt and quench of 2 cells with the learned potential PET-MAD, 64 runs (164 atoms): 2,254 to 5,238 s each on 4 vCPUs (AMD EPYC, Intel Xeon).", "r²SCAN relaxation, 128 runs (164 atoms): 128 to 759 s each on 16 vCPUs (AMD EPYC, Intel Xeon).", "HSE06 single point, 4 runs (164 atoms): 476 to 512 s each on 16 vCPUs (AMD EPYC)."]}